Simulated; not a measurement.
{"formula": "Zn2SeS", "space_group": "P3m1", "property": "thermal expansion", "method": {"name": "the quasi-harmonic approximation to first order (Grüneisen's relation), by finite displacements in r²SCAN", "program": "The DFT code for the forces and stresses, with our own scripts for the phonons and their sums", "known_error": "In our test of r²SCAN on 31 insulators without moments, mostly simple and all bonded in three dimensions, the mean coefficient near 300 K was typically 9% from the measured one, and nine in ten were within 20%, while the seven whose axes were compared, all uniaxial, were typically 1 × 10⁻⁶/K off along an axis and 4 at worst, which a crystal that expands more may exceed."}, "notes": ["The phonons are frozen waves at 5 special wavevectors, in supercells of up to 16 atoms, with the crystal pulled and pushed by up to 0.8%.", "The modes and the stiffness are kept as at 0 K, so above 300 K a real crystal's coefficient usually rises further than these do.", "The full quasi-harmonic approximation, which lets the crystal soften as it swells and here, as a simplification, takes each frequency as a straight line in the strain, tends to overshoot in insulators.", "The listed modes are at the volume of 0 K, and their Grüneisen parameters are for pressure from all sides. A single mode's is less sure than a group's, above all at a low frequency.", "Left out are defects, melting and other changes of phase, and any anharmonicity beyond the modes' shift with strain.", "A mean coefficient is over the directions, and at one temperature unless a range is named. The bulk moduli are Reuss's bound. Those at 0 and 300 K are the static lattice's at those temperatures' volumes, so they have only the softening that comes from swelling. The modes are grouped by frequency, and their Grüneisen parameters are weighted by heat capacity. Those, the thermal pressures and any compliances are at the volume of 0 K with zero-point motion, and the mean coefficient is the thermal pressure over three times the modulus there.", "Wavevectors q are in the reciprocal axes of the conventional cell.", "The remaining notes are on the crystal's structure and ground state.", "The gap in r²SCAN is typically 20 to 30% too narrow, by our tests."], "caution": "The crystal's structure or ground state is in some doubt; see the notes after the results.", "values": {"mean_linear_expansion_at_300_K_1e-6_per_K": 7.7, "expansion_by_axis_at_300_K_1e-6_per_K": {"a": 8.1, "b": 8.1, "c": 6.8}, "thermal_pressure_by_axis_at_300_K_MPa_per_K": {"a": 1.6, "b": 1.6, "c": 1.6}, "compliances_at_0_K_per_TPa": {"S11 + S12": 6.96, "S13": -2.0, "S33": 8.46}, "mean_linear_expansion_by_temperature_1e-6_per_K": {"100 K": 3.3, "200 K": 6.7, "300 K": 7.7, "400 K": 8.1, "500 K": 8.3, "700 K": 8.5, "1000 K": 8.6, "1300 K": 8.6}, "mean_linear_expansion_from_300_to_1000_K_1e-6_per_K": 8.4, "fully_quasi_harmonic_expansion_at_300_K_1e-6_per_K": 8.0, "mean_gruneisen_parameter_at_300_K": 0.89, "mean_frequency_by_third_of_the_modes_cm-1": {"lowest": 78, "middle": 188, "highest": 276}, "gruneisen_parameter_by_third_of_the_modes": {"lowest": -0.2, "middle": 1.4, "highest": 1.6}, "part_of_mean_expansion_by_third_of_the_modes_1e-6_per_K": {"lowest": -0.8, "middle": 4.1, "highest": 4.4}, "thermal_pressure_at_300_K_MPa_per_K": 1.6, "zero_point_swelling_percent_of_volume": 0.47, "volume_at_300_K_Å3_per_atom": 21.33, "density_at_300_K_g_per_cm3": 4.71, "static_bulk_modulus_GPa": 71, "bulk_modulus_at_0_K_GPa": 70, "bulk_modulus_at_300_K_GPa": 69, "heat_capacity_at_constant_pressure_at_300_K_J_per_K_mol_atoms": 23.3, "specific_heat_at_300_K_J_per_g_K": 0.386, "calculated_wavevectors": [{"at": "q = (0, 0, 1/4)", "percent_of_zone": 6.2, "modes_as_cm-1_and_gruneisen_parameter": [[29, -0.5], [29, -0.5], [61, -1.0], [61, -1.0], [68, 1.3], [170, 1.01], [214, 1.63], [214, 1.63], [238, 1.3], [256, 2.04], [256, 2.04], [332, 1.18]]}, {"at": "q = (1/4, 0, 1/4)", "percent_of_zone": 18.8, "modes_as_cm-1_and_gruneisen_parameter": [[56, -0.6], [61, -0.2], [78, -0.5], [97, 0.3], [127, 1.1], [166, 1.3], [213, 1.68], [216, 1.72], [232, 1.46], [265, 2.01], [296, 1.47], [310, 1.41]]}, {"at": "q = (0, 1/4, 1/4)", "percent_of_zone": 18.8, "modes_as_cm-1_and_gruneisen_parameter": [[55, -0.8], [60, -0.3], [79, -0.4], [97, 0.3], [126, 1.2], [168, 1.2], [212, 1.7], [216, 1.71], [231, 1.49], [264, 2.02], [295, 1.47], [311, 1.4]]}, {"at": "q = (1/2, 0, 1/4)", "percent_of_zone": 18.8, "modes_as_cm-1_and_gruneisen_parameter": [[63, -1.3], [77, -0.4], [86, -0.4], [93, 0.0], [175, 1.03], [186, 1.25], [214, 1.62], [219, 1.77], [225, 1.54], [272, 2.0], [298, 1.55], [306, 1.51]]}, {"at": "q = (1/4, 1/4, 1/4)", "percent_of_zone": 37.5, "modes_as_cm-1_and_gruneisen_parameter": [[73, -0.5], [87, -0.1], [93, -0.1], [104, 0.4], [161, 1.1], [180, 1.24], [208, 1.67], [218, 1.67], [231, 1.65], [280, 1.68], [299, 1.61], [304, 1.58]]}]}, "structure": {"cell": {"a": 3.903, "c": 6.411}, "sites": [["Zn", "1a", 0, 0, 0], ["Zn", "1b", "1/3", "2/3", 0.4775], ["Se", "1a", 0, 0, 0.6166], ["S", "1b", "1/3", "2/3", 0.1136]], "relaxed_in": "r²SCAN", "starting_structure": "a calculated one from the Open Quantum Materials Database"}, "ground_state": {"method": "r²SCAN", "program": "dft", "energy_above_hull_meV_per_atom": 16, "magnetic_order": "none"}, "notes_on_the_results": {"notes": ["As a check, a set that samples the zone more coarsely (3 special wavevectors, in supercells of up to 16 atoms) gives a mean coefficient of 8.0 × 10⁻⁶/K and a mean Grüneisen parameter of 0.92, both at 300 K. Along an axis the two sets' coefficients differ by up to 0.4 × 10⁻⁶/K. Both sets were chosen by the learned potentials PET-OMAD and PET-MAD, which give 7.5 and 7.9 × 10⁻⁶/K for the mean coefficient at 300 K, on structures that the potentials relaxed and DFT didn't.", "In the coarser set of wavevectors, the Grüneisen parameters of the groups of modes differ by up to 0.09, and their mean frequencies by up to 4%.", "Modes with a negative Grüneisen parameter cancel 12% of what the rest adds to the mean coefficient. In the coarser set that share is 9%.", "In DFT the crystal has no imaginary mode at the wavevectors that were calculated for these numbers, near the volume that zero-point motion gives it. It is stable throughout the zone in the learned potentials PET-OMAD, PET-MAD and PET-OMat, on structures that the potentials relaxed and DFT didn't.", "A separate calculation of its harmonic spectrum, by frozen waves, found no imaginary mode at its own wavevectors.", "The remaining notes are on the crystal's structure and ground state.", "Another structure of this formula, one from the Materials Project in space group P-4m2, lies 6 meV per atom below the crystal."]}, "run_times": {"this_property": ["The learned potential PET-OMAD, relaxation, and quasi-harmonic phonons in supercells (4-atom unit cell): 42 s on 4 vCPUs (AMD EPYC).", "The learned potential PET-MAD, relaxation, and quasi-harmonic phonons in supercells (4-atom unit cell): 65 s on 4 vCPUs (Intel Xeon).", "The learned potential PET-OMat, relaxation, and quasi-harmonic phonons in supercells (4-atom unit cell): 68 s on 4 vCPUs (AMD EPYC).", "r²SCAN single point, 16 runs (4 atoms, 320 k-points): 7 to 8 s each on 4 vCPUs (AMD EPYC), summing to 1.9 min.", "r²SCAN single point, 160 runs (16 atoms): from 8 s (64 k-points) to 22 s (80 k-points) on 16 vCPUs, summing to 36 min.", "Together these used 9.8 vCPU-hours."]}}